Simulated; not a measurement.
{"formula": "Sr2BiInTe5", "space_group": "Cmc2_1", "property": "spin–orbit splittings at the band edges", "method": {"name": "r²SCAN with spin–orbit coupling", "program": "dft", "known_error": "In our tests on 11 semiconductors with no atom heavier than tellurium, r²SCAN's split-off energies were typically 5% under the measured ones (in Carrier and Wei, arXiv:cond-mat/0403409), while its gaps are usually too narrow, and its spin splittings have had only one test against measurement (Sakano et al., arXiv:1205.3005)."}, "notes": ["The bands, and so the gap, were made self-consistent with spin–orbit coupling, with no atom moved.", "Coordinates of k are in the reciprocal axes of the conventional cell.", "The remaining notes are on the crystal's structure and ground state.", "Without spin–orbit coupling, the gap in r²SCAN+rVV10 of a compound of Pb, Bi or Po can be far wider than the real one, as it is in PbTe and Bi₂Te₃.", "With spin–orbit coupling a gap in r²SCAN+rVV10 is usually too narrow, so it needn't be nearer the real one than the gap without."], "values": {"r²SCAN_gap_without_the_coupling_eV": 1.13, "r²SCAN_gap_with_the_coupling_eV": 0.92, "valence_top_at": "near k = (0.23, 0.56, 0)", "conduction_bottom_at": "near k = (0.01, 0.01, 0)", "valence_spin_splitting_meV": 120, "conduction_spin_splitting_meV": 7, "conduction_spin_splitting_coefficient_α_eV_Å": 0.38}, "structure": {"cell": {"a": 4.483, "b": 19.969, "c": 13.857}, "sites": [["Sr", "4a", 0, 0.1118, 0], ["Sr", "4a", 0, 0.1276, 0.3664], ["Bi", "4a", 0, 0.2144, 0.6586], ["In", "4a", 0, 0.439, 0.2404], ["Te", "4a", 0, 0.0469, 0.6203], ["Te", "4a", 0, 0.2812, 0.0058], ["Te", "4a", 0, 0.3081, 0.3231], ["Te", "4a", 0, 0.3619, 0.6806], ["Te", "4a", 0, 0.495, 0.9138]], "relaxed_in": "r²SCAN+rVV10", "starting_structure": "a calculated one from the Alexandria database"}, "ground_state": {"method": "r²SCAN+rVV10", "program": "dft", "energy_above_hull_meV_per_atom": 13, "magnetic_order": "none"}, "notes_on_the_results": {"notes": ["Without the coupling, neither edge is a threefold level that lies clear of the other bands, so no split-off energy is given.", "Spins at the valence edge: the band's two branches lie 122 meV apart. The edge is a valley away from the k-points at which time reversal makes them meet, so it has no linear coefficient. Of such points the band comes nearest to the edge at Γ, 18 meV lower, near which its branches part by 2αk, with α of 0.18 eV Å along [0 1 0], 0.11 along [1 0 0], and next to nothing at right angles to both.", "Spins at the conduction edge: the band's two branches lie 7.5 meV apart. The edge lies 0.011 Å⁻¹ from Γ, where time reversal makes them meet, and under 1 meV lower than the band there. Near Γ they part by 2αk, with a linear coefficient α of 0.38 eV Å along [1 0 0] and next to nothing across it. The spins keep mostly to one axis, along [0 1 0]. Their component along it makes up 100% of their squared length, with each direction of k weighted by its splitting squared. Rashba's pattern makes up 53% of the spins' squared length, with the same weights."]}, "run_times": {"this_property": ["r²SCAN single point, 2 runs (18 atoms): 25 s (20 k-points) and 50 s (81 k-points) on 4 vCPUs (AMD EPYC).", "r²SCAN single point with band energies, 2 runs (18 atoms, 20 k-points): 19 s (bands at 25 k-points) and 44 s (bands at 55 k-points) on 16 vCPUs.", "r²SCAN single point with band energies (18 atoms, 20 k-points, bands at 14 k-points): 47 s on 4 vCPUs (AMD EPYC).", "r²SCAN+SOC single point with band energies (18 atoms, 20 k-points, with a search for the band edges over many further k-points): 3.8 min on 16 vCPUs (Intel Xeon).", "Together these used 85 vCPU-minutes."]}}